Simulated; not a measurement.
{"formula": "Tb2Te4O11", "space_group": "C2/c", "property": "refractive index and optical absorption", "method": {"name": "r²SCAN by independent particles, moved to HSE06's gap, without excitons, local fields, phonons or spin–orbit coupling", "program": "our DFT code"}, "notes": ["Local fields, which are strong in a molecule or a molecular ion, would lower the index most along its bonds, and can halve the birefringence. If p, d or f levels of Te form a band edge, spin–orbit coupling mixes them, which can brighten a weak or forbidden transition, though not one that parity forbids. The 4f electrons of Tb are held in the core, so every transition from or to them is missing, and the real crystal can absorb light below these onsets.", "Coordinates of k are in the reciprocal axes of the conventional cell.", "The remaining notes are on the crystal's structure and ground state.", "Tb is calculated as trivalent, with its 4f electrons held in the core, so their moment and levels are left out. Its PAW file is pslibrary's, regenerated with an added f projector that was set by agreement with VASP.", "Tb's filled 4f level can really lie above the anions' bands, and narrow the gap greatly.", "The gap in r²SCAN is usually too narrow, unless a real 4f level lies inside it.", "The ground state's values with spin–orbit coupling are our DFT code's without it, plus the changes that VASP finds in r²SCAN, since our DFT code can't add it with our PAW files that hold 4f electrons in the core."], "values": {"refractive_index_at_long_wavelengths": 2.08, "electronic_permittivity": 4.33, "refractive_index_at_589_nm": 2.14, "refractive_index_at_589_nm_by_polarisation": {"at 46° from c": 2.0, "along b": 2.14, "at 30° from a": 2.26}, "birefringence_at_long_wavelengths": 0.232, "birefringence_at_589_nm": 0.259, "abbe_number": 27, "onset_of_direct_absorption_at_1_per_μm_eV": 4.76, "onset_above_band_gap_eV": 0.13, "onset_of_direct_absorption_at_10_per_μm_eV": 4.87, "direct_absorption_at_589_nm_per_μm": 0, "efficiency_of_an_ideal_solar_cell_0.5_μm_thick_by_direct_absorption_percent": 0.0}, "structure": {"cell": {"a": 12.424, "b": 5.141, "c": 16.164, "beta": 105.66}, "sites": [["Tb", "8f", 0.1183, 0.2478, 0.0365], ["Te", "8f", 0.1208, 0.2213, 0.6987], ["Te", "8f", 0.1291, 0.2192, 0.3743], ["O", "4e", 0, 0.6516, 0.25], ["O", "8f", 0.0239, 0.0836, 0.5961], ["O", "8f", 0.0707, 0.3884, 0.4551], ["O", "8f", 0.1466, 0.4447, 0.1676], ["O", "8f", 0.2079, 0.0444, 0.9461], ["O", "8f", 0.2468, 0.0642, 0.6261]], "relaxed_in": "r²SCAN", "starting_structure": "a measured one from the Crystallography Open Database"}, "ground_state": {"method": "r²SCAN", "program": "our DFT code", "energy_above_hull_meV_per_atom": 0, "magnetic_order_without_4f_moments": "none"}, "notes_on_the_results": {"notes": ["Every transition is moved up by 0.80 eV, which makes the least direct gap 4.75 eV, as in HSE06. The band gap in HSE06 is 4.63 eV, and without phonons nothing is absorbed between the two.", "The transition across r²SCAN's least direct gap, at a point near k = (1, 0.4, 0), is weak: its Kane energy 2|p|²/m is 0.36 eV, as a mean over polarisations. The first transition at that point whose mean Kane energy is 1 eV or more lies 0.64 eV higher.", "The polarisations' onsets lie close together: their spread, from where one reaches 1 per μm to where all do, is 0.07 eV.", "Up to 12 eV, the mean ε₂, smoothed, has a peak of 5.6 at 7.5 eV.", "The onsets share the error of HSE06's gap. In our tests on crystals other than halides to which it gave 4 to 6 eV, HSE06 missed 14 measured band gaps by 0.4 eV on average, nearly always too narrow, and 28 edges of absorption by as much, either way."], "on_the_method": {"known_error": "We have no test with 4f electrons held in the core, and in our tests on 54 other crystals with direct gaps over 1.2 eV, it missed the refractive index measured below the gap by 3% on average."}}, "run_times": {"this_property": ["Our DFT code, HSE06 single point with band energies (34 atoms, 15 k-points, bands at 8 k-points): 7.6 min on 16 vCPUs (AMD EPYC).", "Our DFT code, r²SCAN single point with independent-particle optics, 2 runs (34 atoms, 36 k-points): 26 s (1 k-point for the optics, 80 empty bands) and 7.4 min (125 empty bands) on 16 vCPUs (AMD EPYC).", "Together these used 4.1 vCPU-hours."]}}